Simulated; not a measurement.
{"series": "dissociative adsorption, as the crystal changes (reaction: Ga(C₂H₅)₃(g) → Ga(C₂H₅)₂* + C₂H₅*; face: (001)-β2(2×4); cover of the other sites: none; at the two atoms of one dimer (bare As and bare As))", "what_changes": "the crystal", "about": "These values are gathered from the members' own records, and the series may have further members that aren't given here. A pair of members is compared in the methods that have both. The methods disagree on it if two put it in opposite orders, each by more than any stated margin, and it's otherwise too close to tell if one is within that margin. Signs are counted likewise. A percentage is null where the mean size is within the margin. Agreement between methods doesn't show that they're right.", "quantities": [{"quantity": "the barrier from the lowest earlier minimum on the surface to the saddle, in eV", "methods_and_checks": ["Plane-wave PAW DFT on slabs in the DFT code, with no zero-point terms. A learned potential proposed the structures, r²SCAN+rVV10 converged them, and any other method is a single point on those. This sort of step missed our check against measurements. Against 3 measured activation energies of hydrides' and HCl's sticking on Si(001) and Ge(001), with zero-point terms added and the lowest of our mechanisms for each, r²SCAN+rVV10 was off by 0.33 eV on average (98% of their mean size), and too low in each. On the same structures the error was 0.26 eV (77%) in HSE06-D3(BJ), 0.21 eV (62%) in rev-vdW-DF2, 0.19 eV (57%) in RPBE. An apparent activation energy of sticking is only a rough measure of the saddle's energy from the gas. RPBE has no dispersion term, so can put a state that dispersion binds, as it does a large adsorbed molecule, far too high. The methods' agreement is therefore also counted without it."], "members": [{"member": "GaAs", "r²SCAN+rVV10": 1.38, "HSE06-D3(BJ)": 1.44, "rev-vdW-DF2": 1.21, "RPBE": 1.2}, {"member": "InAs", "r²SCAN+rVV10": 1.14, "HSE06-D3(BJ)": 1.22, "rev-vdW-DF2": 1.06, "RPBE": 1.19}], "agreement": {"margin": 0.03, "all methods but RPBE": {"on_each_member's_sign": {"agree": 2, "disagree": 0}, "on_each_pair's_order": {"agree": 1, "disagree": 0}}, "all methods": {"on_each_member's_sign": {"agree": 2, "disagree": 0}, "on_each_pair's_order": {"agree": 0, "disagree": 0, "too_close_to_tell": 1}}, "HSE06-D3(BJ) against r²SCAN+rVV10": {"on_each_member's_sign": {"agree": 2, "disagree": 0}, "on_each_pair's_order": {"agree": 1, "disagree": 0}, "mean_difference": 0.07, "mean_absolute_difference_as_percent_of_the_mean_size": 5.6, "mean_absolute_difference_in_changes_between_members_as_percent_of_their_mean_size": 8.3}, "rev-vdW-DF2 against r²SCAN+rVV10": {"on_each_member's_sign": {"agree": 2, "disagree": 0}, "on_each_pair's_order": {"agree": 1, "disagree": 0}, "mean_difference": -0.125, "mean_absolute_difference_as_percent_of_the_mean_size": 9.9, "mean_absolute_difference_in_changes_between_members_as_percent_of_their_mean_size": 37.5}, "RPBE against r²SCAN+rVV10": {"on_each_member's_sign": {"agree": 2, "disagree": 0}, "on_each_pair's_order": {"agree": 0, "disagree": 0, "too_close_to_tell": 1}, "mean_difference": -0.065, "mean_absolute_difference_as_percent_of_the_mean_size": 9.1, "mean_absolute_difference_in_changes_between_members_as_percent_of_their_mean_size": 95.8}}}, {"quantity": "the largest rise on the whole way from the reactants to the products, any desorption included, in eV", "methods_and_checks": ["Plane-wave PAW DFT on slabs in the DFT code, with no zero-point terms. A learned potential proposed the structures, r²SCAN+rVV10 converged them, and any other method is a single point on those. This sort of step missed our check against measurements. Against 3 measured activation energies of hydrides' and HCl's sticking on Si(001) and Ge(001), with zero-point terms added and the lowest of our mechanisms for each, r²SCAN+rVV10 was off by 0.33 eV on average (98% of their mean size), and too low in each. On the same structures the error was 0.26 eV (77%) in HSE06-D3(BJ), 0.21 eV (62%) in rev-vdW-DF2, 0.19 eV (57%) in RPBE. An apparent activation energy of sticking is only a rough measure of the saddle's energy from the gas. RPBE has no dispersion term, so can put a state that dispersion binds, as it does a large adsorbed molecule, far too high. The methods' agreement is therefore also counted without it."], "members": [{"member": "GaAs", "r²SCAN+rVV10": 1.38, "HSE06-D3(BJ)": 1.44, "rev-vdW-DF2": 1.21, "RPBE": 1.76}, {"member": "InAs", "r²SCAN+rVV10": 1.14, "HSE06-D3(BJ)": 1.22, "rev-vdW-DF2": 1.06, "RPBE": 1.53}], "agreement": {"margin": 0.03, "all methods but RPBE": {"on_each_member's_sign": {"agree": 2, "disagree": 0}, "on_each_pair's_order": {"agree": 1, "disagree": 0}}, "all methods": {"on_each_member's_sign": {"agree": 2, "disagree": 0}, "on_each_pair's_order": {"agree": 1, "disagree": 0}}, "HSE06-D3(BJ) against r²SCAN+rVV10": {"on_each_member's_sign": {"agree": 2, "disagree": 0}, "on_each_pair's_order": {"agree": 1, "disagree": 0}, "mean_difference": 0.07, "mean_absolute_difference_as_percent_of_the_mean_size": 5.6, "mean_absolute_difference_in_changes_between_members_as_percent_of_their_mean_size": 8.3}, "rev-vdW-DF2 against r²SCAN+rVV10": {"on_each_member's_sign": {"agree": 2, "disagree": 0}, "on_each_pair's_order": {"agree": 1, "disagree": 0}, "mean_difference": -0.125, "mean_absolute_difference_as_percent_of_the_mean_size": 9.9, "mean_absolute_difference_in_changes_between_members_as_percent_of_their_mean_size": 37.5}, "RPBE against r²SCAN+rVV10": {"on_each_member's_sign": {"agree": 2, "disagree": 0}, "on_each_pair's_order": {"agree": 1, "disagree": 0}, "mean_difference": 0.385, "mean_absolute_difference_as_percent_of_the_mean_size": 30.6, "mean_absolute_difference_in_changes_between_members_as_percent_of_their_mean_size": 4.2}}}, {"quantity": "the saddle's energy from the gas, in eV", "methods_and_checks": ["Plane-wave PAW DFT on slabs in the DFT code, with no zero-point terms. A learned potential proposed the structures, r²SCAN+rVV10 converged them, and any other method is a single point on those. This sort of step missed our check against measurements. Against 3 measured activation energies of hydrides' and HCl's sticking on Si(001) and Ge(001), with zero-point terms added and the lowest of our mechanisms for each, r²SCAN+rVV10 was off by 0.33 eV on average (98% of their mean size), and too low in each. On the same structures the error was 0.26 eV (77%) in HSE06-D3(BJ), 0.21 eV (62%) in rev-vdW-DF2, 0.19 eV (57%) in RPBE. An apparent activation energy of sticking is only a rough measure of the saddle's energy from the gas. RPBE has no dispersion term, so can put a state that dispersion binds, as it does a large adsorbed molecule, far too high. The methods' agreement is therefore also counted without it."], "members": [{"member": "GaAs", "r²SCAN+rVV10": 0.24, "HSE06-D3(BJ)": 0.14, "rev-vdW-DF2": 0.38, "RPBE": 1.76}, {"member": "InAs", "r²SCAN+rVV10": 0.12, "HSE06-D3(BJ)": 0.02, "rev-vdW-DF2": 0.26, "RPBE": 1.53}], "agreement": {"margin": 0.03, "all methods but RPBE": {"on_each_member's_sign": {"agree": 1, "disagree": 0, "too_close_to_tell": 1}, "on_each_pair's_order": {"agree": 1, "disagree": 0}}, "all methods": {"on_each_member's_sign": {"agree": 1, "disagree": 0, "too_close_to_tell": 1}, "on_each_pair's_order": {"agree": 1, "disagree": 0}}, "HSE06-D3(BJ) against r²SCAN+rVV10": {"on_each_member's_sign": {"agree": 1, "disagree": 0, "too_close_to_tell": 1}, "on_each_pair's_order": {"agree": 1, "disagree": 0}, "mean_difference": -0.1, "mean_absolute_difference_as_percent_of_the_mean_size": 55.6, "mean_absolute_difference_in_changes_between_members_as_percent_of_their_mean_size": 0.0}, "rev-vdW-DF2 against r²SCAN+rVV10": {"on_each_member's_sign": {"agree": 2, "disagree": 0}, "on_each_pair's_order": {"agree": 1, "disagree": 0}, "mean_difference": 0.14, "mean_absolute_difference_as_percent_of_the_mean_size": 77.8, "mean_absolute_difference_in_changes_between_members_as_percent_of_their_mean_size": 0.0}, "RPBE against r²SCAN+rVV10": {"on_each_member's_sign": {"agree": 2, "disagree": 0}, "on_each_pair's_order": {"agree": 1, "disagree": 0}, "mean_difference": 1.47, "mean_absolute_difference_as_percent_of_the_mean_size": 813.9, "mean_absolute_difference_in_changes_between_members_as_percent_of_their_mean_size": 91.7}}}, {"quantity": "the adsorption energy, in eV", "methods_and_checks": ["Plane-wave PAW DFT on slabs in the DFT code, with no zero-point terms. A learned potential proposed the structures, r²SCAN+rVV10 converged them, and any other method is a single point on those. This sort of step missed our check against measurements. Against 3 measured activation energies of hydrides' and HCl's sticking on Si(001) and Ge(001), with zero-point terms added and the lowest of our mechanisms for each, r²SCAN+rVV10 was off by 0.33 eV on average (98% of their mean size), and too low in each. On the same structures the error was 0.26 eV (77%) in HSE06-D3(BJ), 0.21 eV (62%) in rev-vdW-DF2, 0.19 eV (57%) in RPBE. An apparent activation energy of sticking is only a rough measure of the saddle's energy from the gas. RPBE has no dispersion term, so can put a state that dispersion binds, as it does a large adsorbed molecule, far too high. The methods' agreement is therefore also counted without it."], "members": [{"member": "GaAs", "r²SCAN+rVV10": -1.14, "HSE06-D3(BJ)": -1.3, "rev-vdW-DF2": -0.83, "RPBE": 0.57}, {"member": "InAs", "r²SCAN+rVV10": -1.02, "HSE06-D3(BJ)": -1.2, "rev-vdW-DF2": -0.8, "RPBE": 0.34}], "agreement": {"margin": 0.03, "all methods but RPBE": {"on_each_member's_sign": {"agree": 2, "disagree": 0}, "on_each_pair's_order": {"agree": 0, "disagree": 0, "too_close_to_tell": 1}}, "all methods": {"on_each_member's_sign": {"agree": 0, "disagree": 2}, "on_each_pair's_order": {"agree": 0, "disagree": 1}}, "HSE06-D3(BJ) against r²SCAN+rVV10": {"on_each_member's_sign": {"agree": 2, "disagree": 0}, "on_each_pair's_order": {"agree": 1, "disagree": 0}, "mean_difference": -0.17, "mean_absolute_difference_as_percent_of_the_mean_size": 15.7, "mean_absolute_difference_in_changes_between_members_as_percent_of_their_mean_size": 16.7}, "rev-vdW-DF2 against r²SCAN+rVV10": {"on_each_member's_sign": {"agree": 2, "disagree": 0}, "on_each_pair's_order": {"agree": 0, "disagree": 0, "too_close_to_tell": 1}, "mean_difference": 0.265, "mean_absolute_difference_as_percent_of_the_mean_size": 24.5, "mean_absolute_difference_in_changes_between_members_as_percent_of_their_mean_size": 75.0}, "RPBE against r²SCAN+rVV10": {"on_each_member's_sign": {"agree": 0, "disagree": 2}, "on_each_pair's_order": {"agree": 0, "disagree": 1}, "mean_difference": 1.54, "mean_absolute_difference_as_percent_of_the_mean_size": 142.1, "mean_absolute_difference_in_changes_between_members_as_percent_of_their_mean_size": 291.7}}}, {"quantity": "the reaction energy, in eV", "methods_and_checks": ["Plane-wave PAW DFT on slabs in the DFT code, with no zero-point terms. A learned potential proposed the structures, r²SCAN+rVV10 converged them, and any other method is a single point on those. This sort of step missed our check against measurements. Against 3 measured activation energies of hydrides' and HCl's sticking on Si(001) and Ge(001), with zero-point terms added and the lowest of our mechanisms for each, r²SCAN+rVV10 was off by 0.33 eV on average (98% of their mean size), and too low in each. On the same structures the error was 0.26 eV (77%) in HSE06-D3(BJ), 0.21 eV (62%) in rev-vdW-DF2, 0.19 eV (57%) in RPBE. An apparent activation energy of sticking is only a rough measure of the saddle's energy from the gas. RPBE has no dispersion term, so can put a state that dispersion binds, as it does a large adsorbed molecule, far too high. The methods' agreement is therefore also counted without it."], "members": [{"member": "GaAs", "r²SCAN+rVV10": -1.69, "HSE06-D3(BJ)": -1.93, "rev-vdW-DF2": -1.37, "RPBE": -0.06}, {"member": "InAs", "r²SCAN+rVV10": -1.76, "HSE06-D3(BJ)": -1.99, "rev-vdW-DF2": -1.42, "RPBE": -0.24}], "agreement": {"margin": 0.03, "all methods but RPBE": {"on_each_member's_sign": {"agree": 2, "disagree": 0}, "on_each_pair's_order": {"agree": 1, "disagree": 0}}, "all methods": {"on_each_member's_sign": {"agree": 2, "disagree": 0}, "on_each_pair's_order": {"agree": 1, "disagree": 0}}, "HSE06-D3(BJ) against r²SCAN+rVV10": {"on_each_member's_sign": {"agree": 2, "disagree": 0}, "on_each_pair's_order": {"agree": 1, "disagree": 0}, "mean_difference": -0.235, "mean_absolute_difference_as_percent_of_the_mean_size": 13.6, "mean_absolute_difference_in_changes_between_members_as_percent_of_their_mean_size": 14.3}, "rev-vdW-DF2 against r²SCAN+rVV10": {"on_each_member's_sign": {"agree": 2, "disagree": 0}, "on_each_pair's_order": {"agree": 1, "disagree": 0}, "mean_difference": 0.33, "mean_absolute_difference_as_percent_of_the_mean_size": 19.1, "mean_absolute_difference_in_changes_between_members_as_percent_of_their_mean_size": 28.6}, "RPBE against r²SCAN+rVV10": {"on_each_member's_sign": {"agree": 2, "disagree": 0}, "on_each_pair's_order": {"agree": 1, "disagree": 0}, "mean_difference": 1.57, "mean_absolute_difference_as_percent_of_the_mean_size": 91.3, "mean_absolute_difference_in_changes_between_members_as_percent_of_their_mean_size": 157.1}}}]}